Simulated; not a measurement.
{"formula": "CdGeP2", "space_group": "I-42d", "property": "surface energy and band edges", "of": {"face": "(0 0 1)", "termination": "half a plane of P, with CdGe at 1.35 Å beneath it as cut"}, "method": {"name": "r²SCAN on a slab, with HSE06 for the band edges that are marked so", "program": "dft", "known_error": "In our tests on ten faces, ionisation energies were on average 0.4 eV off in HSE06 and 0.8 in r²SCAN, and up to 1.1 and 1.7 too low (MgO), and seven faces' affinities 0.3 and 0.4 eV off on average, and up to 0.9 and 1.2; the surface energy is untested."}, "notes": ["The band edges are the crystal's own, and leave out the face's states in the gap.", "The cut leaves half of one plane on each side, and a face that ends in a whole plane can have very different values.", "The cut breaks 6.0 Cd–P (2.56 Å) and 6.0 Ge–P (2.34 Å) bonds per nm², for the two new faces together.", "The slab is bare and stoichiometric. A learned potential (PET-OMat) chose its cut and starting positions, from which r²SCAN relaxed it, with its middle held. A reconstruction may have been missed.", "The remaining notes are on the crystal's structure and ground state.", "The gap in r²SCAN is typically 20 to 30% too narrow, by our tests."], "values": {"surface_energy_J_per_m2": 0.83, "ionisation_energy_eV": 5.48, "electron_affinity_eV": 4.23, "ionisation_energy_hse06_eV": 5.72, "electron_affinity_hse06_eV": 4.04, "gap_at_face_eV": 0.94, "empty_surface_states_below_conduction_bottom_eV": 0.31, "tensile_surface_stress_averaged_over_directions_N_per_m": 1.3, "outer_atoms_move_out_from_slab_middle_A": {"P": 0.11}}, "measured": ["Measured on CdGeP2 (chalcopyrite, I-42d): electron affinity 3.98 eV."], "structure": {"cell": {"a": 5.76, "c": 10.828}, "sites": [["Cd", "4a", 0, 0, 0], ["Ge", "4b", 0, 0, 0.5], ["P", "8d", 0.2834, 0.25, 0.125]], "relaxed_in": "r²SCAN", "starting_structure": "a measured one from the Crystallography Open Database", "slab": {"atoms": 64, "thickness_A": 21.7, "surface_cell": {"a": 5.76, "b": 11.52, "gamma": 90.0}}}, "ground_state": {"method": "r²SCAN", "program": "dft", "energy_above_hull_meV_per_atom": 0, "magnetic_order": "none"}, "notes_on_the_results": {"notes": ["Relaxing forms new P–P bonds of 2.23 Å."]}, "run_times": {"this_property": ["The learned potential PET-OMat, first guess at the structure, which DFT may not use (8 atoms): 7 s on 4 vCPUs (AMD EPYC).", "The learned potential PET-OMat, screening and relaxations of candidate slabs, 3 runs (at most 128 atoms): from 40 s (1 face) to 3.2 min (13 faces) on 16 vCPUs (Intel Xeon), summing to 4.8 min.", "r²SCAN relaxation in a fixed cell, 8 runs (cell with vacuum): from 29 s (24 atoms, 9 k-points, 4 steps) to 37 min (64 atoms, 12 k-points, 6 steps) on 16 vCPUs, summing to 57 min.", "r²SCAN single point, 9 runs: from 12 s (8 atoms, 54 k-points) to 3.3 min (8 atoms, 1,040 k-points) on 4 vCPUs (Intel Xeon), summing to 12 min.", "r²SCAN single point, 19 runs: from 10 s (16 atoms, 105 k-points) to 18 min (64 atoms, 48 k-points, cell with vacuum) on 16 vCPUs, summing to 42 min.", "r²SCAN single point with band energies, 4 runs (cell with vacuum): from 2.3 min (40 atoms, 9 k-points, bands at 20 k-points) to 13 min (64 atoms, 15 k-points, bands at 18 k-points) on 16 vCPUs, summing to 29 min.", "r²SCAN single point with band energies (8 atoms, 75 k-points, bands at 1 k-point): 12 s on 4 vCPUs (Intel Xeon).", "HSE06 single point with band energies (8 atoms, 75 k-points, bands at 3 k-points): 26 s on 16 vCPUs (AMD EPYC).", "HSE06 single point, 4 runs (cell with vacuum): from 6.1 min (24 atoms, 4 k-points) to 3.7 h (48 atoms, 6 k-points) on 16 vCPUs (Intel Xeon), summing to 5.8 h.", "Together these used 130 vCPU-hours.", "These runs were for 6 cuts of its faces together."]}}